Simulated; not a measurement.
{"formula": "ZrNiAl2", "space_group": "Pnma", "property": "electric field gradients and quadrupole couplings", "method": {"name": "r²SCAN", "program": "our DFT code", "known_error": "In our tests on 74 crystals, 83 quadrupole couplings of various elements lay typically 10% from the measured ones, and within 25% four times in five, though small ones can be far off."}, "notes": ["The gradients are for atoms at rest. Vzz is the tensor's principal value of largest size. A coupling is the size of eQVzz/h, for the isotope's tabulated quadrupole moment Q (Stone, IAEA, INDC(NDS)-0833, 2021).", "The gradient at Ni is less sure than the known error says. In our repeats of gradients over 0.3 × 10²¹ V/m² that passed our other checks, our DFT code's and VASP's sizes differed by over a quarter at 17 of 48 sites of Ni and 12 of 44 of Ir, against 4% of all others."], "caution": "Some of these results are doubtful; see the notes after them.", "values": {"sites": {"Zr": {"Vzz_1e21_V_per_m2": -5.44, "asymmetry": 0.63, "isotope": "91Zr", "quadrupole_coupling_size_MHz": 23.2, "highest_NQR_line_MHz": 6.52}, "Ni": {"Vzz_1e21_V_per_m2": 4.46, "asymmetry": 0.22, "isotope": "61Ni", "quadrupole_coupling_size_MHz": 17.5, "highest_NQR_line_MHz": 8.8}, "Al": {"Vzz_1e21_V_per_m2": 1.44, "asymmetry": 0.47, "Vzz_axis": "at 71° to its shortest bond (to Ni)", "isotope": "27Al", "quadrupole_coupling_size_MHz": 5.12, "highest_NQR_line_MHz": 1.48}}}, "structure": {"cell": {"a": 7.399, "b": 6.501, "c": 5.225}, "sites": [["Zr", "4c", 0.0298, 0.25, 0.1086], ["Ni", "4c", 0.4017, 0.25, 0.8633], ["Al", "8d", 0.1803, 0.0511, 0.6037]], "relaxed_in": "r²SCAN", "starting_structure": "a calculated one from the Alexandria database"}, "ground_state": {"method": "r²SCAN", "program": "our DFT code", "energy_above_hull_meV_per_atom": 35, "magnetic_order": "none"}, "notes_on_the_results": {"notes": ["By Löwdin's projections, Al's p orbital along the axis of Vzz holds 0.79 electrons, and the two across it 0.84 each on average. These counts move charge from anions to cations, so they compare only between sites with like neighbours, and to about 0.03 electron. In our tests an imbalance of under 0.2 electron followed the gradient poorly.", "At Zr and Ni, a coarser mesh of k-points may change the gradient by up to a quarter, or by 0.04 × 10²¹ V/m² where it is small.", "The remaining notes are on the crystal's structure and ground state.", "Another structure of this formula, one from Alexandria in space group Cmcm, lies 30 meV per atom below the crystal."]}, "run_times": {"this_property": ["Our DFT code, r²SCAN single point with electric field gradients, 2 runs (16 atoms): 5 s (350 k-points) and 41 s (756 k-points) on 16 vCPUs.", "Our DFT code, r²SCAN single point (16 atoms, 350 k-points): 7 s on 16 vCPUs (AMD EPYC).", "Together these used 14 vCPU-minutes."]}}